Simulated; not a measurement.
{"material": "amorphous SiO₂/largely crystalline HfO₂ with an oxide layer of 50% Al and 50% Ti, at 3.6×10¹⁴ cations/cm²", "family": "thinner and thicker dipole layers between amorphous silica and largely crystalline hafnia", "design": {"dopant": "Al", "codopant": "Ti", "share": 50, "cations": 4}, "added_cations_1e14_per_cm2": {"Al": 1.81, "Ti": 1.81}, "method": "Learned potentials made this structure. NEP89 quenched the two films, and PET-MAD relaxed them, and then, with every mass set to 25 u, melted the middle of the stack at 5000 K, held it at 3200 K for 4.5 ps, cooled it to 1400 K in 9 ps and then to 100 K, and relaxed it. r²SCAN at 500 eV (PAW, Γ point, dipole correction) then relaxed it for up to 12 steps, towards 0.12 eV/Å. Atoms tagged 0 stayed where the potentials put them, and those tagged 2 moved as one body. The undoped stacks' and crystalline oxides' values were calculated beforehand in the DFT code, with the same PAW files. A threshold shift is the vacuum step of a blank, which is the same stack with a layer of HfO₂, less this stack's. The blank's layer has as many cations as this one. What HSE06 adds to the blank is taken from a blank with eight. No cell was tested for whether bonds still join the silica to the hafnia.", "check_against_measurements": "At this dose the method failed its check. With La, Al and Y, mean shifts from the blank were 0.165 V off, where predicting no shift gives 0.166, though the three came out in the measured order. From the stack with no layer, which wasn't the check's zero, they were 0.05 V off. The measured values were interpolated or scaled from other doses, and the other elements and quantities are unchecked at this one. Measured with Al alone, in other stacks: +40 mV for each 10¹⁴/cm² (Suarez-Segovia et al., IEEE Electron Device Letters), and +0.12 V for 0.56 nm of its oxide (Zheng et al., IEEE Transactions on Electron Devices, 2022). Measured with Ti alone, in other stacks: about +0.25 V for 1 nm of its oxide (Maeng et al., Applied Physics Letters 96, 082905, 2010).", "limits": "There is no silicon channel, gate metal or fixed charge, and the layer was put at the interface by hand. The potentials have no explicit long-range electrostatics. PET-MAD's energies favour large dipoles more than r²SCAN's do, so it probably exaggerates differences between layers. The slab's free faces can set its gap. The melt's height is fixed by an assumed volume for each oxide, which the added thickness mostly repeats.", "note": "This is one small glass. Its step scatters from glass to glass by 0.6 to 1.2 V, depending on the layer, so only the mean of many is a prediction. A state's shares are as the DFT code divides it among the atoms, and another division would give other shares.", "zero_of_the_shifts": "The blank only adds HfO₂ to HfO₂, which should shift nothing, yet its vacuum step lies 0.21 ± 0.05 V from that of the stack with no layer, for an unknown cause. So the zero of these shifts is unsure by about that much, and those from the blank were mostly more negative than the measured ones.", "threshold_shift_of_all_cells_V": {"mean": 0.027, "standard_error": 0.071, "cells": 127, "mean_from_the_stack_with_no_layer": 0.244}, "r2SCAN": {"vacuum_step_hafnia_less_silica_eV": 1.246, "slab_gap_eV": 1.731, "highest_filled_state_shares": {"O": 0.92, "Si": 0.0, "Hf": 0.08, "Ti": 0.0, "Al": 0.0}, "lowest_empty_state_shares": {"O": 0.61, "Si": 0.39, "Hf": 0.0, "Ti": 0.0, "Al": 0.0}, "threshold_shift_V": -3.064, "largest_force_left_eV_per_angstrom": 0.078, "dopants": {"Al": {"effective_coordination_number": 3.93, "oxygen_bond_angstrom": 1.783, "share_of_its_oxygens_on_Si": 0.38, "share_of_its_oxygens_on_Hf": 0.62}, "Ti": {"effective_coordination_number": 4.0, "oxygen_bond_angstrom": 1.826, "share_of_its_oxygens_on_Si": 0.33, "share_of_its_oxygens_on_Hf": 0.67}}, "Si_O_Si_bridges": 42, "oxygens_on_one_Si": 11, "O_O_bonds": 0}, "structure_from_the_learned_potentials": {"cell_angstrom": [10.5, 10.5, 28.0], "elements": "O O O Si O O Si Si O O O O O O Si O O Si Si O O O Si O O Si Si Si Si O O O Si Si O O O O O O O O O Si O Si O O O O O O Si Si Si O Si O Si O Si O O Si O Si Si O O O O O O O Hf Hf O O O Hf O O O Hf O Hf Hf O O O O Hf O Hf O O Hf O Hf O Hf O O Hf O Hf O O O O O O Hf O O O O Hf Hf Hf O O O O O Hf O Hf O O O Hf Hf Hf O O Hf O Hf O O O O O O Ti O Al O O O Al O Ti O", "tags": "01010100010011000111100111110000001010000111001100110011100000001111001121211112211112222111111121111222212212222111221122211112121121122122112111111111111", "positions_angstrom": [[1.491, 1.993, 8.956], [1.051, 5.611, 12.194], [9.067, 2.102, 5.45], [6.013, 10.478, 13.008], [9.126, 8.83, 7.607], [4.442, 6.372, 12.466], [10.117, 4.784, 8.331], [3.852, 3.66, 6.619], [1.049, 8.034, 7.674], [2.32, 1.645, 13.611], [8.272, 7.332, 5.607], [5.706, 0.946, 8.177], [7.254, 2.165, 9.896], [0.842, 10.019, 8.91], [5.2, 6.271, 7.233], [8.322, 10.027, 5.412], [3.523, 3.583, 8.179], [0.718, 0.754, 9.917], [0.415, 4.437, 13.221], [7.706, 2.898, 12.532], [9.68, 8.408, 10.029], [2.605, 4.09, 5.706], [10.39, 8.672, 8.61], [1.508, 0.875, 11.309], [2.127, 6.865, 9.888], [6.618, 2.474, 11.381], [8.832, 9.702, 10.673], [7.861, 4.173, 13.606], [1.323, 4.971, 6.081], [8.034, 4.657, 5.804], [4.728, 7.453, 6.228], [4.507, 6.543, 8.681], [7.152, 0.854, 8.928], [3.943, 8.838, 6.523], [4.154, 8.312, 10.624], [4.949, 4.838, 6.529], [10.44, 5.102, 9.876], [9.481, 3.463, 7.628], [6.614, 1.457, 5.731], [8.233, 0.871, 7.709], [0.058, 4.29, 5.342], [7.461, 10.006, 9.821], [10.394, 0.651, 13.56], [3.515, 7.686, 9.299], [1.112, 4.947, 7.709], [1.286, 8.006, 6.062], [9.367, 4.768, 13.484], [0.473, 3.024, 12.395], [4.82, 10.1, 6.097], [6.773, 6.34, 7.494], [9.891, 3.802, 17.888], [2.313, 4.263, 10.377], [9.26, 3.594, 6.01], [5.319, 1.043, 6.586], [2.315, 3.324, 9.13], [4.279, 4.003, 13.903], [0.995, 1.523, 12.749], [9.29, 6.03, 7.692], [9.034, 8.709, 5.983], [0.013, 8.662, 5.334], [8.076, 6.075, 6.611], [2.578, 8.879, 5.673], [1.52, 6.485, 5.584], [8.101, 0.973, 6.086], [8.741, 9.312, 12.217], [4.458, 7.997, 12.199], [1.357, 5.606, 10.62], [3.061, 0.033, 15.871], [3.565, 8.89, 8.102], [4.25, 2.17, 6.19], [5.979, 1.019, 11.78], [9.663, 0.63, 10.396], [6.902, 5.432, 21.96], [5.717, 9.302, 16.276], [4.19, 5.67, 22.06], [4.044, 9.021, 15.038], [5.211, 1.986, 16.344], [0.779, 8.905, 16.709], [2.406, 6.596, 18.961], [4.307, 1.767, 22.099], [8.214, 0.318, 22.102], [6.779, 5.251, 13.151], [5.092, 4.855, 16.414], [9.208, 8.865, 17.616], [3.367, 8.589, 13.205], [6.972, 7.36, 21.274], [1.408, 3.626, 20.491], [5.269, 7.382, 22.493], [10.488, 3.55, 22.079], [7.309, 0.251, 13.941], [10.18, 0.072, 18.174], [3.935, 5.779, 15.084], [4.786, 0.364, 14.005], [1.072, 3.891, 16.614], [8.193, 1.532, 19.77], [1.246, 4.35, 14.594], [9.565, 9.14, 21.895], [2.234, 0.854, 18.49], [4.068, 5.427, 18.317], [5.104, 6.983, 17.938], [3.848, 2.084, 14.686], [8.031, 8.118, 22.667], [8.317, 6.242, 20.129], [9.18, 5.169, 21.654], [5.698, 2.016, 20.667], [3.783, 2.086, 18.016], [2.721, 2.176, 21.018], [4.901, 5.457, 20.245], [7.633, 1.789, 17.068], [2.336, 5.082, 21.497], [2.985, 0.059, 22.259], [8.49, 9.073, 20.185], [6.392, 3.938, 20.512], [10.31, 7.427, 18.599], [5.185, 0.652, 18.558], [5.334, 7.178, 15.166], [10.264, 6.829, 22.14], [4.18, 8.996, 21.729], [6.578, 3.547, 16.856], [1.487, 7.102, 17.21], [4.638, 3.717, 22.574], [5.498, 0.077, 22.22], [8.025, 3.357, 21.558], [7.897, 7.136, 17.251], [3.182, 9.513, 20.07], [9.128, 5.704, 18.321], [2.303, 3.668, 18.61], [9.392, 1.861, 21.436], [7.421, 4.333, 18.582], [0.213, 0.412, 22.047], [2.677, 5.341, 16.679], [9.33, 1.882, 18.139], [6.834, 0.177, 20.594], [1.313, 0.331, 16.816], [0.109, 5.775, 16.71], [2.884, 7.41, 21.955], [1.694, 0.28, 20.526], [5.807, 8.912, 12.555], [1.3, 6.887, 20.748], [5.805, 8.831, 20.326], [0.235, 1.997, 19.892], [0.04, 5.173, 20.031], [0.842, 8.856, 20.863], [2.746, 2.594, 16.295], [5.037, 3.543, 18.617], [6.292, 0.335, 17.201], [2.812, 7.535, 15.637], [5.24, 4.794, 12.535], [0.207, 1.961, 16.43], [5.453, 3.587, 11.299], [9.023, 9.288, 15.543], [6.206, 7.586, 16.741], [7.515, 9.884, 18.046], [8.966, 10.042, 13.94], [7.578, 3.798, 15.168]]}, "structure_after_r2SCAN": {"cell_angstrom": [10.5, 10.5, 28.0], "elements": "O O O Si O O Si Si O O O O O O Si O O Si Si O O O Si O O Si Si Si Si O O O Si Si O O O O O O O O O Si O Si O O O O O O Si Si Si O Si O Si O Si O O Si O Si Si O O O O O O O Hf Hf O O O Hf O O O Hf O Hf Hf O O O O Hf O Hf O O Hf O Hf O Hf O O Hf O Hf O O O O O O Hf O O O O Hf Hf Hf O O O O O Hf O Hf O O O Hf Hf Hf O O Hf O Hf O O O O O O Ti O Al O O O Al O Ti O", "tags": "01010100010011000111100111110000001010000111001100110011100000001111001121211112211112222111111121111222212212222111221122211112121121122122112111111111111", "positions_angstrom": [[1.491, 1.993, 8.956], [1.102, 5.745, 12.117], [9.067, 2.102, 5.45], [5.981, 10.807, 12.83], [9.126, 8.83, 7.607], [4.392, 6.671, 12.447], [10.117, 4.784, 8.331], [3.852, 3.66, 6.619], [1.049, 8.034, 7.674], [2.365, 1.931, 13.448], [8.272, 7.332, 5.607], [5.706, 0.946, 8.177], [7.264, 2.264, 9.759], [0.846, 10.02, 8.902], [5.2, 6.271, 7.233], [8.322, 10.027, 5.412], [3.523, 3.583, 8.179], [0.708, 0.76, 9.907], [0.359, 4.583, 13.071], [7.619, 3.173, 12.319], [9.671, 8.423, 10.022], [2.605, 4.09, 5.706], [10.39, 8.672, 8.61], [1.496, 0.934, 11.282], [2.149, 6.904, 9.833], [6.549, 2.732, 11.173], [8.837, 9.718, 10.691], [7.808, 4.48, 13.347], [1.323, 4.971, 6.081], [8.034, 4.657, 5.804], [4.728, 7.453, 6.228], [4.507, 6.543, 8.681], [7.152, 0.854, 8.928], [3.943, 8.838, 6.523], [4.173, 8.44, 10.537], [4.949, 4.838, 6.529], [10.454, 5.124, 9.86], [9.481, 3.463, 7.628], [6.614, 1.457, 5.731], [8.233, 0.871, 7.709], [0.058, 4.29, 5.342], [7.447, 10.04, 9.854], [10.456, 0.829, 13.537], [3.532, 7.711, 9.285], [1.112, 4.947, 7.709], [1.286, 8.006, 6.062], [9.325, 5.016, 13.185], [0.412, 3.157, 12.25], [4.82, 10.1, 6.097], [6.773, 6.34, 7.494], [9.871, 4.139, 17.674], [2.331, 4.304, 10.347], [9.26, 3.594, 6.01], [5.319, 1.043, 6.586], [2.35, 3.295, 9.163], [4.29, 4.318, 13.681], [1.01, 1.697, 12.678], [9.29, 6.03, 7.692], [9.034, 8.709, 5.983], [0.013, 8.662, 5.334], [8.076, 6.075, 6.611], [2.578, 8.879, 5.673], [1.52, 6.485, 5.584], [8.101, 0.973, 6.086], [8.786, 9.363, 12.232], [4.455, 8.295, 12.135], [1.38, 5.654, 10.562], [3.086, 0.401, 15.759], [3.565, 8.89, 8.102], [4.25, 2.17, 6.19], [5.823, 1.322, 11.581], [9.649, 0.645, 10.348], [6.901, 5.816, 21.719], [5.771, 9.681, 16.079], [4.188, 6.053, 21.819], [4.054, 9.408, 14.913], [5.223, 2.356, 16.133], [0.698, 9.237, 16.495], [2.413, 6.96, 18.713], [4.305, 2.15, 21.858], [8.212, 0.701, 21.861], [6.775, 5.571, 12.816], [5.114, 5.235, 16.161], [9.179, 9.23, 17.651], [3.36, 8.977, 13.057], [6.97, 7.743, 21.032], [1.406, 4.009, 20.249], [5.267, 7.766, 22.252], [10.486, 3.933, 21.838], [7.346, 0.629, 13.624], [10.215, 0.421, 18.05], [3.977, 6.177, 14.854], [4.809, 0.703, 13.87], [1.083, 4.228, 16.468], [8.18, 1.93, 19.538], [1.146, 4.519, 14.444], [9.563, 9.524, 21.654], [2.214, 1.252, 18.266], [4.068, 5.821, 18.08], [5.088, 7.377, 17.665], [3.872, 2.462, 14.524], [8.029, 8.501, 22.425], [8.316, 6.626, 19.888], [9.179, 5.553, 21.412], [5.696, 2.4, 20.425], [3.776, 2.447, 17.813], [2.719, 2.56, 20.776], [4.899, 5.84, 20.004], [7.64, 2.169, 16.826], [2.334, 5.466, 21.256], [2.983, 0.442, 22.018], [8.488, 9.457, 19.943], [6.39, 4.322, 20.27], [10.348, 7.761, 18.449], [5.175, 1.038, 18.335], [5.373, 7.579, 14.942], [10.262, 7.213, 21.898], [4.178, 9.38, 21.488], [6.568, 3.914, 16.639], [1.473, 7.454, 16.975], [4.636, 4.1, 22.333], [5.496, 0.461, 21.978], [8.024, 3.74, 21.317], [7.909, 7.537, 17.09], [3.171, 9.895, 19.817], [9.141, 6.039, 18.118], [2.3, 4.063, 18.369], [9.39, 2.245, 21.195], [7.413, 4.718, 18.341], [0.211, 0.795, 21.806], [2.674, 5.711, 16.411], [9.331, 2.226, 17.92], [6.832, 0.56, 20.352], [1.287, 0.64, 16.63], [0.105, 6.118, 16.506], [2.882, 7.793, 21.714], [1.692, 0.664, 20.285], [5.803, 9.229, 12.409], [1.298, 7.271, 20.507], [5.803, 9.214, 20.085], [0.224, 2.396, 19.649], [0.026, 5.531, 19.783], [0.84, 9.24, 20.621], [2.775, 2.982, 16.089], [5.034, 3.928, 18.366], [6.305, 0.724, 17.004], [2.826, 7.91, 15.429], [5.209, 5.082, 12.315], [0.226, 2.282, 16.25], [5.429, 3.894, 11.026], [8.871, 9.725, 15.508], [6.243, 7.97, 16.524], [7.492, 10.33, 17.943], [8.94, 10.312, 13.874], [7.519, 4.156, 14.904]]}, "run_times": ["melt and quench of 2 cells with the learned potential PET-MAD, 64 runs (155 atoms): 1,878 to 4,129 s each on 4 vCPUs (AMD EPYC, Intel Xeon).", "r²SCAN relaxation, 128 runs (155 atoms): 105 to 705 s each on 16 vCPUs (AMD EPYC, Intel Xeon).", "HSE06 single point, 4 runs (155 atoms): 358 to 824 s each on 16 vCPUs (AMD EPYC, Intel Xeon)."]}